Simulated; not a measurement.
{"formula": "KNa2CrO4", "space_group": "I222", "property": "band gap", "method": {"name": "HSE06, without phonons or spin–orbit coupling", "program": "dft", "known_error": "In our tests on 44 magnetic insulators of 3d metals, HSE06 missed the measured gap, mostly an edge of absorption, by 0.7 eV on average, and was usually too wide."}, "notes": ["Whether the gap is direct is judged in the zone of the magnetic cell, which is twice as large as the crystal's primitive cell and folds its bands.", "HSE06 can hold up moments and open a false gap in a compound that is really a metal, as many with one d electron or a mixed valence are.", "The remaining notes are on the crystal's structure and ground state.", "r²SCAN+U can choose the wrong magnetic order, or give one to a crystal that really has none.", "With a U, an order of the d orbitals can distort a crystal far more than it really does."], "values": {"band_gap_eV": 2.33, "gap_type": "indirect", "least_direct_gap_eV": 2.51, "sizes_of_the_largest_moments_within_atomic_spheres_μB": {"Cr": 0.79}}, "structure": {"cell": {"a": 5.728, "b": 5.742, "c": 7.183}, "sites": [["K", "2a", 0, 0, 0], ["Na", "4j", 0, 0.5, 0.2462], ["Cr", "2c", 0, 0, 0.5], ["O", "8k", 0.1726, 0.1768, 0.368]], "relaxed_in": "r²SCAN+U (U = 1 eV on Cr)", "starting_structure": "a calculated one from the Alexandria database"}, "ground_state": {"method": "r²SCAN+U", "program": "dft", "energy_above_hull_meV_per_atom": 2, "band_gap_eV": 0.55, "magnetic_order": "antiferromagnetic"}, "notes_on_the_results": {"notes": ["The remaining notes are on the crystal's structure and ground state.", "The crystal's structure is within 0.1 Å of space group I-42m.", "The crystal's relaxation began in space group I-42m with 8 atoms in the primitive cell, and didn't keep that symmetry."]}, "run_times": {"this_property": ["HSE06 single point with band energies (16 atoms, 36 k-points, bands at 6 k-points, spin-polarised): 40 s on 16 vCPUs (AMD EPYC)."]}}